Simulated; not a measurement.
{"formula": "MgCo3C", "space_group": "Pm-3m", "property": "Bader charges", "method": {"name": "r²SCAN, with Bader's analysis of the density", "program": "our DFT code", "known_error": "In our tests on over 100 crystals, our DFT code's and VASP's mean charges of an element differed by 0.01 e in the median, and by about 0.3 e at most, in perchlorates, where our DFT code's match a calculation with all the electrons."}, "notes": ["Sites are numbered by element in the order of the structure's list, and are given only where an element's atoms differ by 0.05 e or more.", "A range is over the atoms of one site, which the magnetic order or its distortion makes unlike.", "A Bader charge is not an oxidation state: in a salt it's usually smaller, and in an alloy it also counts how the atoms share the space.", "Our own script averages the atoms' charges, and gives any maximum of the density on a bond between two like atoms of a non-metal or metalloid to those atoms.", "Electrons between the atoms, as in an electride, count as an atom's unless the density has a maximum there.", "The remaining notes are on the crystal's structure and ground state.", "r²SCAN puts the magnetic metals Cr, Fe and Co too low in energy beside many of their compounds, so one that has been made can seem unstable, most of all where that element is among its competing phases.", "r²SCAN can give a metal moments that are too large, or that the real one lacks, and can choose the wrong order."], "caution": "The crystal's structure or ground state is in some doubt; see the notes after the results.", "structure": {"cell": {"a": 3.767}, "sites": [["Mg", "1a", 0, 0, 0], ["Co", "3c", 0, 0.5, 0.5], ["C", "1b", 0.5, 0.5, 0.5]], "relaxed_in": "r²SCAN", "starting_structure": "a calculated one from the Materials Project"}, "values": {"mean_charges_e": {"Mg": 1.6, "Co": -0.11, "C": -1.27}, "charges_of_unlike_sites_e": {"Co": {"from": -0.17, "to": -0.08}}, "mean_basin_volumes_Å3": {"Mg": 5.1, "Co": 13.3, "C": 8.5}}, "ground_state": {"method": "r²SCAN", "program": "our DFT code", "energy_above_hull_meV_per_atom": 53, "magnetic_order": "antiferromagnetic"}, "notes_on_the_results": {"notes": ["The remaining notes are on the crystal's structure and ground state.", "In its magnetic order, a distortion strains the crystal by up to 1.4%, which is averaged out in the structure that is given."]}, "run_times": {"this_property": ["Our DFT code, r²SCAN single point with Bader charges (10 atoms, 1,024 k-points, spin-polarised): 19 s on 16 vCPUs (AMD EPYC)."]}}